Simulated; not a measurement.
{"title": "Ge dissolved in RhAl", "series": ["Ge in intermetallic compounds, on a host atom's site", "Guests in RhAl, on the Al site", "Guests in RhAl, on the Rh site"], "method": "Plane-wave PAW DFT in our DFT code, in a neutral periodic cell of the ideal crystal, of fixed size, at 0 K, with no zero-point energy or spin–orbit coupling. The learned potential PET-OMat-S 1.0 proposed starting structures, and gives none of the values. r²SCAN relaxed them with quicker settings: a 2×2×2 k-mesh, a smearing of 0.2 eV, coarser grids, larger cores for a host's late metals, and plane waves that fade out around 390 eV. r²SCAN's energies are single points at those structures, on a 8×8×8 mesh (interpolated from a coarser one) with that cutoff at 450 eV and a search for lower electronic and magnetic states, and are extrapolated from a smearing of 0.1 eV to none. PBEsol, RPBE and optB86b-vdW gave single points on the coarse mesh, with spin only where r²SCAN has moments and with those structures stretched to each one's own lattice, and take r²SCAN's correction for the mesh.", "definitions": "A solution energy is that of putting one guest atom in the crystal, and is positive where that costs energy. The guest comes from diamond-cubic Ge. A removed host atom goes to a reservoir at either of two limits. Each is where the host meets that pure element (face-centred cubic Rh; face-centred cubic Al) or, if that comes first, where the other element's vacancies cost nothing. Each method has its own limits, which are named as in r²SCAN. These are outer bounds, which ignore antisites, the host's other compounds and any that the guest would form. A relaxation volume is by how much the defect would swell a free crystal, from the cell's pressure. The strain energy is roughly what that swelling would take off the solution energy, and hasn't been taken off. A route's highest saddle includes the making of any vacancy, and so is its activation energy in equilibrium, along its easiest direction. Routes and sites that aren't listed aren't compared, and may be lower.", "known_errors": "These solution energies haven't been checked against measurements. In compounds, activation energies were on average 51% off the measured ones, and 9 of 10 were too high. That misses our mark for the values. In tests, a final mesh 1.6 times as dense moved 9 solution energies by 0.03 eV on average (0.9% of their size, and 0.06 eV at most). Cells of twice the size moved 15 solution energies by 0.05 eV on average (1.4% of their size, and 0.19 eV at most). VASP in our DFT code's place moved 9 solution energies by 0.01 eV on average (0.3% of their size, and 0.03 eV at most).", "doubts": ["Some of these results are doubtful; see the notes after them."], "host": {"name": "RhAl", "structure": "CsCl type", "space_group": "Pm-3m (221)", "r²SCAN lattice constants, Å": [2.979, 2.979, 2.979], "r²SCAN bulk modulus, GPa": 213, "supercell": "108 sites, at least 12.64 Å from their images", "formation energy, eV per atom": {"r²SCAN": -1.16, "PBEsol": -1.09, "RPBE": -1.06, "optB86b-vdW": -1.07}, "r²SCAN mean Bader charges, e": {"Rh": -2.15, "Al": 2.15}, "r²SCAN chemical potentials, in eV from the pure elements'": {"Rh-rich (where Al vacancies cost nothing)": {"Rh": -0.2, "Al": -2.13}, "Al-rich (where Rh vacancies cost nothing)": {"Rh": -1.98, "Al": -0.34}}}, "sites": {"on the Rh site": {"solution energy, eV": {"against pure Rh": {"r²SCAN": 4.04, "PBEsol": 3.55, "RPBE": 3.56, "optB86b-vdW": 3.6}, "Rh-rich (where Al vacancies cost nothing)": {"r²SCAN": 3.83, "PBEsol": 3.55, "RPBE": 3.33, "optB86b-vdW": 3.48}, "Al-rich (where Rh vacancies cost nothing)": {"r²SCAN": 2.05, "PBEsol": 1.61, "RPBE": 1.74, "optB86b-vdW": 1.75}}, "agreement": "r²SCAN, PBEsol, RPBE and optB86b-vdW put its value against pure Rh from 3.55 to 4.04 eV, a spread of 12% of r²SCAN's value.", "in r²SCAN": {"guest's nearest atoms' distances, Å": {"Al": [2.63, 2.63, 2.63, 2.63, 2.63, 2.63, 2.63, 2.63], "Rh": [2.98, 2.99, 3.0, 3.0, 3.0, 3.01]}, "guest's Bader charge, e": -1.15, "guest's Bader volume, Å³": 19.1, "guest's moment, μB": 0.0, "relaxation volume, Å³": 6.0, "those distances in the perfect crystal, Å": {"Al": [2.58, 2.58, 2.58, 2.58, 2.58, 2.58, 2.58, 2.58], "Rh": [2.98, 2.98, 2.98, 2.98, 2.98, 2.98]}, "guest's distance from the site, Å": 0.01, "largest move of a host atom, Å": 0.06, "strain energy of the fixed cell, eV": 0.02, "atoms around the guest (x y z from it, Å)": "Al -1.52 -1.51 -1.52; Al -1.52 -1.51 1.52; Al 1.52 -1.51 -1.52; Al 1.52 -1.51 1.52; Al -1.51 1.53 -1.52; Al -1.51 1.53 1.52; Al 1.52 1.52 -1.52; Al 1.52 1.52 1.52; Rh 0.00 -2.98 0.00; Rh -2.99 0.01 0.00; Rh 0.00 0.01 -3.00; Rh 0.00 0.01 3.00; Rh 3.00 0.01 0.00; Rh 0.00 3.01 0.00"}}, "on the Al site": {"solution energy, eV": {"against pure Al": {"r²SCAN": 1.98, "PBEsol": 1.63, "RPBE": 1.79, "optB86b-vdW": 1.79}, "Rh-rich (where Al vacancies cost nothing)": {"r²SCAN": -0.14, "PBEsol": -0.54, "RPBE": -0.1, "optB86b-vdW": -0.24}, "Al-rich (where Rh vacancies cost nothing)": {"r²SCAN": 1.64, "PBEsol": 1.39, "RPBE": 1.48, "optB86b-vdW": 1.5}}, "agreement": "r²SCAN, PBEsol, RPBE and optB86b-vdW put its value against pure Al from 1.63 to 1.98 eV, a spread of 18% of r²SCAN's value.", "in r²SCAN": {"guest's nearest atoms' distances, Å": {"Rh": [2.56, 2.56, 2.56, 2.56, 2.56, 2.56, 2.56, 2.56], "Al": [3.01, 3.01, 3.01, 3.01, 3.01, 3.01]}, "guest's Bader charge, e": 0.38, "guest's Bader volume, Å³": 12.2, "guest's moment, μB": 0.0, "relaxation volume, Å³": 1.4, "those distances in the perfect crystal, Å": {"Rh": [2.58, 2.58, 2.58, 2.58, 2.58, 2.58, 2.58, 2.58], "Al": [2.98, 2.98, 2.98, 2.98, 2.98, 2.98]}, "guest's distance from the site, Å": 0.0, "largest move of a host atom, Å": 0.04, "strain energy of the fixed cell, eV": 0.0, "atoms around the guest (x y z from it, Å)": "Rh -1.48 1.48 1.48; Rh 1.48 -1.48 -1.48; Rh 1.48 -1.48 1.48; Rh -1.48 -1.48 1.48; Rh 1.48 1.48 -1.48; Rh -1.48 -1.48 -1.48; Rh -1.48 1.48 -1.48; Rh 1.48 1.48 1.48; Al 0.00 0.00 3.01; Al 3.01 0.00 0.00; Al 0.00 3.01 0.00; Al 0.00 -3.01 0.00; Al 0.00 0.00 -3.01; Al -3.01 0.00 0.00"}}}, "compared": {"Rh-rich (where Al vacancies cost nothing)": {"lowest of these sites": {"r²SCAN": "Al site", "PBEsol": "Al site", "RPBE": "Al site", "optB86b-vdW": "Al site"}, "each route's highest saddle over the guest on its lowest site, or in a pair with a vacancy where that lies lower, eV": {"by Rh vacancies": {"r²SCAN": 9.49, "PBEsol": 9.61, "RPBE": 8.32, "optB86b-vdW": 8.91}, "by Al vacancies": {"r²SCAN": 2.33, "PBEsol": 2.24, "RPBE": 2.04, "optB86b-vdW": 2.08}}, "such a pair's depth under the lowest site, with its vacancy paid for and with no clusters, eV": {"on Al sites": {"r²SCAN": 0.42, "PBEsol": 0.33, "RPBE": 0.37, "optB86b-vdW": 0.37}}, "lowest of these routes": {"r²SCAN": "by Al vacancies", "PBEsol": "by Al vacancies", "RPBE": "by Al vacancies", "optB86b-vdW": "by Al vacancies"}}, "Al-rich (where Rh vacancies cost nothing)": {"lowest of these sites": {"r²SCAN": "Al site", "PBEsol": "Al site", "RPBE": "Al site", "optB86b-vdW": "Al site"}, "each route's highest saddle over the guest on its lowest site, eV": {"by Rh vacancies": {"r²SCAN": 3.72, "PBEsol": 3.47, "RPBE": 3.19, "optB86b-vdW": 3.34}, "by Al vacancies": {"r²SCAN": 3.69, "PBEsol": 3.84, "RPBE": 3.26, "optB86b-vdW": 3.44}}, "lowest of these routes": {"r²SCAN": "by Al vacancies", "PBEsol": "by Rh vacancies", "RPBE": "by Rh vacancies", "optB86b-vdW": "by Rh vacancies"}}}, "notes_on_the_results": {"doubts": ["The route by Rh vacancies has doubts, which its own record lists.", "The route by Al vacancies has doubts, which its own record lists."]}, "run_times": ["r²SCAN relaxation of the perfect supercell, in our DFT code (108 atoms): 87 s on 16 vCPUs (AMD EPYC).", "r²SCAN single points at the full cutoff, on the fine mesh with a search for lower electronic states, and on the coarse mesh, in our DFT code, 3 runs (108 atoms): 41 to 45 s each on one H100.", "single points in PBEsol, RPBE, optB86b-vdW, in our DFT code, 3 runs (108 atoms): 10 to 12 s each on one H100.", "relaxations of a reference crystal or molecule in each functional, in our DFT code, 8 runs (1 to 8 atoms): 5 to 20 s each on 8 vCPUs (AMD EPYC).", "a search for single sites' forms with the learned potential PET-OMat-S 1.0, which only proposes structures, 2 runs (108 atoms): 28 to 31 s each on 4 vCPUs (Intel Xeon).", "r²SCAN relaxations of one site, in our DFT code, 2 runs (108 atoms): 36 to 55 s each on 8 vCPUs (AMD EPYC 9755, Intel Xeon 6975P-C)."]}